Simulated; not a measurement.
{"formula": "BiScTeO6", "space_group": "P-31c", "property": "electric field gradients and quadrupole couplings", "method": {"name": "r²SCAN", "program": "dft", "known_error": "In our tests on 74 crystals, 83 quadrupole couplings of various elements lay typically 10% from the measured ones, and within 25% four times in five, though small ones can be far off."}, "notes": ["The gradients are for atoms at rest. Vzz is the tensor's principal value of largest size. A coupling is the size of eQVzz/h, for the isotope's tabulated quadrupole moment Q (Stone, IAEA, INDC(NDS)-0833, 2021, and for Bi arXiv:2503.19488). The gradients are calculated with harder PAW data than usual, which can change the gradients at elements other than Bi by about a tenth.", "Spin–orbit coupling is left out, which can move the gradients at and beside Bi and Te. In our tests it moved some heavy elements' by next to nothing, and Bi's in Bi₂Se₃ by over half.", "The remaining notes are on the crystal's structure and ground state.", "With spin–orbit coupling a gap in r²SCAN is usually too narrow, so it needn't be nearer the real one than the gap without."], "structure": {"cell": {"a": 5.357, "c": 9.79}, "sites": [["Bi", "2b", 0, 0, 0], ["Sc", "2c", "1/3", "2/3", 0.25], ["Te", "2d", "2/3", "1/3", 0.25], ["O", "12i", 0.0244, 0.3778, 0.6401]], "relaxed_in": "r²SCAN", "starting_structure": "a calculated one from the Alexandria database"}, "values": {"sites": {"Bi": {"Vzz_1e21_V_per_m2": -5.67, "asymmetry": 0.0, "Vzz_axis": "along c", "isotope": "209Bi", "quadrupole_coupling_size_MHz": 57.9, "highest_NQR_line_MHz": 9.65}, "Sc": {"Vzz_1e21_V_per_m2": 3.16, "asymmetry": 0.0, "isotope": "45Sc", "quadrupole_coupling_size_MHz": 16.8, "highest_NQR_line_MHz": 3.6}, "Te": {"Vzz_1e21_V_per_m2": 2.2, "asymmetry": 0.0}, "O": {"Vzz_1e21_V_per_m2": 10.8, "asymmetry": 0.44, "isotope": "17O", "quadrupole_coupling_size_MHz": 6.68, "highest_NQR_line_MHz": 1.94}}}, "ground_state": {"method": "r²SCAN", "program": "dft", "energy_above_hull_meV_per_atom": 24, "magnetic_order": "none"}, "notes_on_the_results": {"notes": ["By Löwdin's projections, Bi's p orbital along the axis of Vzz holds 0.49 electrons, and the two across it 0.47 each on average. These counts move charge from anions to cations, so they compare only between sites with like neighbours, and to about 0.03 electron. In our tests an imbalance of under 0.2 electron followed the gradient poorly.", "The remaining notes are on the crystal's structure and ground state.", "Without spin–orbit coupling, a wide gap in r²SCAN of an oxide of Bi is typically within about 10% of the measured edge of absorption."]}, "run_times": {"this_property": ["r²SCAN single point with electric field gradients (18 atoms, 196 k-points, 800 eV cutoff): 24 s on 4 vCPUs (AMD EPYC).", "r²SCAN single point (18 atoms, 196 k-points): 23 s on 4 vCPUs (AMD EPYC).", "Together these used 3.1 vCPU-minutes."]}}